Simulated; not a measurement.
{"fragment": "CH3O", "formula": "CH3O", "face": "TiN(100)", "about": "Part of a network of reactions for the thermal atomic layer deposition of TiN on itself. The slab was cut from the crystal at rev-vdW-DF2's lattice (a = 4.230 Å), and is 6.4 Å thick, with its lowest 50% of atoms held and N and Ti outermost. In rev-vdW-DF2 it had the lowest surface energy of 6 endings with the film's own formula, of 6 low-index faces that aren't polar, each in its smallest cell. In rev-vdW-DF2's tests of this slab with Cl, CO and an adatom, a finer k-mesh than the energies' moved an energy of adsorption by up to 0.03 eV (1.4%), a wider cell (where the site was the same) by 0.010 eV (0.5%), and more held layers by 0.12 eV (6.2%), where the percentages are of those energies' mean size. Its low work function can bring the program's warning of density in the vacuum, but 7.5 Å more vacuum moved the energies of NH₃, NH₂ and Br by under 0.001 eV (0.1% of their binding). Vibrations are taken on a rigid slab, so by the reduced mass the stretch of a bond to one of its N, other than H's, can be a quarter or more too low.", "method": "Plane-wave PAW DFT. rev-vdW-DF2 made the structures and vibrations, from starts that learned potentials proposed, and r²SCAN+rVV10, optB88-vdW and RPBE are single points on those structures. optB88-vdW is close kin to rev-vdW-DF2, so their agreement shows little, and RPBE has no dispersion, so it binds large fragments too weakly. A star marks what is adsorbed. Each fragment is alone in its cell on a clean face, where a film that grows is crowded and rough. Energies are electronic, with no zero-point energy unless they say so. The slab is Ti48N48, with its lowest 48 atoms held, in a cell of 1.07 nm² by 22.5 Å, with a dipole correction. Its k-mesh is 2×2 shifted for structures and 3×3 for energies, which are extrapolated from a Gaussian smearing of 0.2 eV. Each energy had a search for lower electronic states. rev-vdW-DF2's also tested for a magnet, and the other methods have spin only where it found one. Free molecules and solids were relaxed in rev-vdW-DF2 too, in cells and meshes of their own, and each method has one cutoff for them and the slab. Atoms count as bonded within 1.22 times the sum of their covalent radii plus 0.1 Å, and hollows of different stacking aren't told apart. Wavenumbers are with the slab held still, so by the reduced mass the stretch of a bond to one of its atoms is too low, by up to about half where that atom is much the lighter.", "search": "The learned potential PET-MAD relaxed 40 starts, which were made by docking it at random sites. It then tried 16 changes to the lowest. Another learned potential relaxed 96 more starts. DFT relaxed 3 of the proposed structures.", "known_errors": ["Against 9 binding energies of H, O and small molecules on Ru, Rh and Ir, derived from measurements, the mean absolute error was 0.33 eV (29% of the mean size) in rev-vdW-DF2, 0.49 (43%) in r²SCAN+rVV10, 0.33 (29%) in optB88-vdW and 0.29 (25%) in RPBE. In rev-vdW-DF2, all of them were too strong. RPBE's error is mostly that of NH₃ and two alkanes, which it binds too weakly or not at all. In rev-vdW-DF2, 7 differences between them of over 0.2 eV (0.61 on average) were 25% off, and 100% had the right sign. So rev-vdW-DF2 missed our pass mark (0.2 eV and 25%, with differences under 50% off and 85% right in sign). Trends between faces are barely tested. No measured case had a halogen, a precursor or a large ligand, or was on Mo or a compound.", "A random 75 early fragments were searched again, about three times as hard and from another seed. In rev-vdW-DF2 that found a state over 0.1 eV lower (3% of a mean formation energy) in 6 of them, by at most 0.8 eV. The larger ones among them had had about 50 to 65 starts on PET-MAD, where later ones have 112."], "formation_energy_eV": {"reaction": "CH4(g) + H2O(g) → CH3O* + 1.5 H2(g)", "rev-vdW-DF2": -0.02, "r²SCAN+rVV10": -0.11, "optB88-vdW": -0.19, "RPBE": 0.55, "range": "0.74 eV, 340% of their mean size (0.17 eV without RPBE)", "signs": "differ, but only by RPBE's"}, "in_rev-vdW-DF2": {"bonded": "O to 1 Ti", "bonds_to_the_slab_Å": {"O5–Ti(s)": [1.85]}, "own_bonds_Å": {"C1–H2": 1.11, "C1–H3": 1.1, "C1–H4": 1.11, "C1–O5": 1.39}, "bader_charge_e": -0.58, "bader_charges_e": {"C1": 0.55, "H2": -0.02, "H3": 0.0, "H4": -0.02, "O5": -1.1}, "work_function_eV": {"clean": 3.17, "with_it": 3.34}, "d_band_centre_of_the_bonded_atoms_when_clean_eV": 0.79, "largest_move_of_a_slab_atom_Å": 0.33, "wavenumbers_cm-1": "51 83 91 191 209 445 1088 1119 1132 1406 1431 1434 2830 2867 2933", "structure_Å": "C1 0.00 0.00 2.92; H2 1.10 0.06 2.77; H3 -0.18 -0.32 3.97; H4 -0.41 1.02 2.81; O5 -0.59 -0.89 2.03; Ti(s) -0.66 -0.98 0.18"}, "run_times": ["a search for a fragment's poses with the learned potential PET-MAD (101 atoms): 193 s on 16 vCPUs (Intel Xeon).", "relaxations with a learned potential, and not DFT (101 atoms): 14 s on one shared H100.", "rev-vdW-DF2 relaxation of a slab, 4 runs (96 to 101 atoms): 72 to 513 s each on 16 vCPUs (AMD EPYC, Intel Xeon).", "rev-vdW-DF2 single point on a slab, with a search for lower electronic states, 3 runs (96 to 101 atoms): 50 to 387 s each on 16 vCPUs (AMD EPYC, Intel Xeon).", "r²SCAN+rVV10 single point on a slab, with a search for lower electronic states, 2 runs (96 to 101 atoms): 131 to 281 s each on 16 vCPUs (AMD EPYC, Intel Xeon).", "optB88-vdW single point on a slab, with a search for lower electronic states, 2 runs (96 to 101 atoms): 50 to 105 s each on 16 vCPUs (AMD EPYC, Intel Xeon).", "RPBE single point on a slab, with a search for lower electronic states, 2 runs (96 to 101 atoms): 47 to 152 s each on 16 vCPUs (Intel Xeon).", "rev-vdW-DF2 force constants of an adsorbate by finite differences in the DFT code (101 atoms): 536 s on 16 vCPUs (AMD EPYC)."]}